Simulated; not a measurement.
{"formula": "Sc2Ni", "space_group": "C2/m", "property": "electric field gradients and quadrupole couplings", "method": {"name": "r²SCAN", "program": "our DFT code", "known_error": "In our tests on 74 crystals, none a known magnet or with a U, 83 quadrupole couplings lay typically 10% from the measured ones, but small ones can be far off, and in four salts with nearly degenerate d orbitals Fe's Mössbauer splittings were mostly 1.6 to 3 times too large."}, "notes": ["The gradients are for atoms at rest. Vzz is the tensor's principal value of largest size. A coupling is the size of eQVzz/h, for the isotope's tabulated quadrupole moment Q (Stone, IAEA, INDC(NDS)-0833, 2021). A site's number counts its element's sites in the structure's order.", "The gradient at Ni is less sure than the known error says. In our repeats of gradients over 0.3 × 10²¹ V/m² that passed our other checks, our DFT code's and VASP's sizes differed by over a quarter at 17 of 48 sites of Ni and 12 of 44 of Ir, against 4% of all others.", "The gradients are those of the magnetic state, whose order, uneven filling of the orbitals or slight distortion can give a site a gradient or an asymmetry that the structure's symmetry forbids. Where it makes a site's atoms differ, the largest is given. An NQR line leaves out the hyperfine field of that order, which would split it."], "caution": "Some of these results are doubtful; see the notes after them.", "values": {"sites": {"Sc1": {"Vzz_1e21_V_per_m2": 0.99, "asymmetry": 0.61, "Vzz_axis": "at 43° to its shortest bond (to Ni)", "isotope": "45Sc", "quadrupole_coupling_size_MHz": 5.24, "highest_NQR_line_MHz": 1.08}, "Sc2": {"Vzz_1e21_V_per_m2": 1.27, "asymmetry": 0.99, "isotope": "45Sc", "quadrupole_coupling_size_MHz": 6.76, "highest_NQR_line_MHz": 1.29}, "Ni": {"Vzz_1e21_V_per_m2": -5.35, "asymmetry": 0.41, "isotope": "61Ni", "quadrupole_coupling_size_MHz": 20.9, "highest_NQR_line_MHz": 10.8}}}, "structure": {"cell": {"a": 11.407, "b": 3.357, "c": 7.311, "beta": 124.48}, "sites": [["Sc", "4i", 0.091, 0, 0.3877], ["Sc", "4i", 0.3375, 0, 0.9297], ["Ni", "4i", 0.3739, 0, 0.3159]], "relaxed_in": "r²SCAN", "starting_structure": "a calculated one from the Alexandria database"}, "ground_state": {"method": "r²SCAN", "program": "our DFT code", "energy_above_hull_meV_per_atom": 18, "magnetic_order": "ferromagnetic", "kind_of_order_is_decided_in_this_method": false}, "notes_on_the_results": {"notes": ["At Ni, a coarser mesh of k-points may change the gradient by up to a quarter, or by 0.04 × 10²¹ V/m² where it is small.", "Where the asymmetry is near 1, Vzz's sign and axis say little.", "The remaining notes are on the crystal's structure and ground state.", "The crystal lies 18 meV per atom above another structure of this formula, one built by analogy with a form of Sc₂Pt, in space group Pnma.", "The magnetic order is undecided, since a rougher run with opposed spins, which are slight within the atomic spheres, ended near or below parallel spins and wasn't followed up. DFT often gives a metal weak moments that the real one lacks, so this one's may not be real."]}, "run_times": {"this_property": ["Our DFT code, r²SCAN single point with electric field gradients, 2 runs (6 atoms, spin-polarised): 35 s (1,728 k-points) and 2.7 min (3,630 k-points) on 16 vCPUs."]}}